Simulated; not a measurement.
{"fragment": "CH2CCC", "formula": "C4H2", "covered_by": "Si*, 15 in the cell, or 13.0 a nm²", "face": "NiSi(111)", "about": "Part of a network of reactions for the thermal atomic layer deposition of NiSi on itself. The slab was cut from the crystal at rev-vdW-DF2's lattice (a = 5.156, b = 3.364, c = 5.600 Å), and is 8.2 Å thick, with its lowest 57% of atoms held and Ni and Si outermost. In rev-vdW-DF2 it had the lowest surface energy, by only 1 to 3%, of 39 endings of 9 low-index faces that aren't polar, each in its smallest cell, at chemical potentials midway between those of the film's equilibria with its two neighbouring solids. In rev-vdW-DF2's tests of this slab with Cl, CO and an adatom, a finer k-mesh than the energies' moved an energy of adsorption by up to 0.01 eV (0.8%), a wider cell (where the site was the same) by 0.009 eV (0.7%), and more held layers by 0.03 eV (2.3%), where the percentages are of those energies' mean size.", "method": "Plane-wave PAW DFT in our DFT code. rev-vdW-DF2 made the structures and vibrations, from starts that learned potentials proposed, and r²SCAN+rVV10, optB88-vdW and RPBE are single points on those structures. optB88-vdW is close kin to rev-vdW-DF2, so their agreement shows little. RPBE has no dispersion, so it binds large fragments too weakly, to the slab and to each other. A star marks what is adsorbed. Energies are electronic, with no zero-point energy unless they say so. PET-MAD ran with D3 dispersion. The slab is Ni42Si48, with its lowest 51 atoms held, in a cell of 1.16 nm² by 27.5 Å, with a dipole correction. Its k-mesh is 2×2 shifted for structures and 3×3 shifted for energies, which are extrapolated from a Gaussian smearing of 0.2 eV. Each energy had a search for lower electronic states. rev-vdW-DF2's also tested for a magnet, and the other methods have spin only where it found one. In a bond or a structure the slab's atoms are marked (s) and the layer's (l), and z is from the slab's highest atom under the layer alone. Atoms count as bonded within 1.22 times the sum of their covalent radii plus 0.1 Å, and hollows of different stacking aren't told apart. Wavenumbers are with the slab held still, so by the reduced mass the stretch of a bond to one of its atoms is too low, by up to about half where that atom is much the lighter. The layer is held still too, so the stretch of a heavy atom's bond to one of its light atoms can be several times too low. The layer serves as the surface. Its atoms stay near their places in the lowest arrangement found in which all touch the slab, and none of the slab's moves by over about 1.8 Å. Each energy is taken against that layer alone. Whatever the equation names is added to the whole layer. Whether such a layer would form, or last at a process's temperature, isn't tested here.", "the_layer_alone_in_rev-vdW-DF2": {"copies_by_their_bonds": {"Si to 2 Si": 6, "Si to 2 Ni and 1 Si": 3, "Si to 1 Ni and 2 Si": 3, "Si to 1 Ni and 1 Si": 3}, "contacts_of_bonding_length_between_copies": {"Si–Si": 21}}, "known_errors": ["Against 9 binding energies of H, O and small molecules on Ru, Rh and Ir, derived from measurements, the mean absolute error was 0.33 eV (29% of the mean size) in rev-vdW-DF2, 0.49 (43%) in r²SCAN+rVV10, 0.33 (29%) in optB88-vdW and 0.29 (25%) in RPBE. In rev-vdW-DF2, all of them were too strong. RPBE's error is mostly that of NH₃ and two alkanes, which it binds too weakly or not at all. In rev-vdW-DF2, 7 differences between them of over 0.2 eV (0.61 on average) were 25% off, and 100% had the right sign. So rev-vdW-DF2 missed our pass mark (0.2 eV and 25%, with differences under 50% off and 85% right in sign). Trends between faces are barely tested. No measured case had a halogen, a precursor or a large ligand, or was on Mo or a compound.", "That check is of clean faces. Among spectators only two values were checked, water's binding among O on Ru and CO's barrier to burning among O on Rh (with 0.44 of a layer, against the measured 0.5), and the mean absolute error was 0.18 eV (20% of the mean size) in rev-vdW-DF2, 0.33 (37%) in r²SCAN+rVV10, 0.18 (21%) in optB88-vdW and 0.27 (30%) in RPBE. These are too few for a pass.", "A lower arrangement may exist. A fragment that is no step's reactant has seldom had such a start.", "Of 161 random states and tops on covered faces, a search twice as long from another seed found one lower by over 0.1 eV for 29 (18%), by 1.12 eV at most, and only a higher one for 25. It found one for 1 of the 2 that had none.", "In 14 random cases with no spin in the narrower cells, VASP's r²SCAN+rVV10 gave the saddles' heights over their two ends within 0.008 eV of this program's on average (1.0% of their mean size), and 0.04 eV at worst."], "search": "The learned potential PET-MAD relaxed 112 starts, and then 64 changes to the lowest. Another learned potential relaxed the lowest again, with more starts. DFT relaxed 3 of the proposed structures.", "reaction": "4 CH4(g) → CH2CCC* + 7 H2(g)", "its_energy_eV": {"covered": {"rev-vdW-DF2": 6.08, "r²SCAN+rVV10": 6.81, "optB88-vdW": 6.02, "RPBE": 7.43, "range": "1.41 eV, 21% of their mean size (0.79 eV without RPBE)", "signs": "agree"}, "clean": {"rev-vdW-DF2": 4.95, "r²SCAN+rVV10": 5.27, "optB88-vdW": 4.98, "RPBE": 6.37}}, "rise_from_the_clean_face_eV": {"rev-vdW-DF2": 1.13, "r²SCAN+rVV10": 1.55, "optB88-vdW": 1.03, "RPBE": 1.06, "range": "0.52 eV, 44% of their mean size (0.52 eV without RPBE)", "signs": "agree"}, "in_rev-vdW-DF2": {"bonded": "C to 2 Si; C to 1 Si (×3)", "bonded_on_the_clean_face": "C to 1 Ni and 2 Si; C to 1 Ni and 1 Si (×2); C to 1 Ni", "bonds_to_the_slab_Å": {"C1–Si(l)": [1.82, 1.9], "C2–Si(l)": [1.95], "C3–Si(l)": [1.87], "C4–Si(l)": [1.93]}, "own_bonds_Å": {"C1–C2": 1.41, "C2–C3": 1.41, "C3–C4": 1.48, "C4–H5": 1.1, "C4–H6": 1.1}, "bader_charge_e": -3.32, "bader_charges_e": {"C1": -1.46, "C2": -0.59, "C3": -0.72, "C4": -0.6, "H5": 0.02, "H6": 0.04}, "work_function_eV": {"the_layer_alone": 4.43, "with_it": 4.39}, "structure_Å": "C1 0.00 0.00 2.50; C2 -0.08 -1.37 2.80; C3 1.07 -2.18 2.89; C4 1.10 -3.55 3.44; H5 0.18 -3.85 3.98; H6 1.97 -3.73 4.10; Si(l) 1.65 0.48 1.69; Si(l) -1.07 1.30 1.82; Si(l) -1.58 -2.33 2.00; Si(l) 2.42 -1.76 1.66; Si(l) 1.45 -4.66 1.89"}, "doubts": ["Some of these results are doubtful; see the notes after them."], "notes_on_the_results": {"doubts": ["CH2CCC* moves distant atoms of the slab or the layer by up to 0.46 Å, so its energy may include a change of the face itself."]}, "run_times": ["a search for a fragment's layers with the learned potential PET-MAD (111 atoms): 1,681 s on 16 vCPUs (AMD EPYC).", "anneals by molecular dynamics, and relaxations with a learned potential, and not DFT (105 atoms): 44 s on one shared H100.", "relaxations with a learned potential, and not DFT, 2 runs (105 to 111 atoms): 4 to 30 s each on one shared H100.", "rev-vdW-DF2 relaxation of a slab in our DFT code, 7 runs (105 to 111 atoms): 53 to 356 s each on 16 vCPUs (AMD EPYC, Intel Xeon).", "rev-vdW-DF2 single point on a slab in our DFT code, with a search for lower electronic states, 5 runs (105 to 111 atoms): 46 to 892 s each on 16 vCPUs (AMD EPYC, Intel Xeon).", "a search for a fragment's poses with the learned potential PET-MAD (111 atoms): 1,111 s on 16 vCPUs (Intel Xeon).", "r²SCAN+rVV10 single point on a slab in our DFT code, with a search for lower electronic states, 2 runs (105 to 111 atoms): 355 to 433 s each on 16 vCPUs (Intel Xeon).", "optB88-vdW single point on a slab in our DFT code, with a search for lower electronic states, 2 runs (105 to 111 atoms): 111 to 258 s each on 16 vCPUs (Intel Xeon).", "RPBE single point on a slab in our DFT code, with a search for lower electronic states, 2 runs (105 to 111 atoms): 51 to 66 s each on 16 vCPUs (AMD EPYC, Intel Xeon).", "rev-vdW-DF2 force constants of an adsorbate by finite differences in our DFT code (111 atoms): 2,201 s on 16 vCPUs (Intel Xeon)."]}